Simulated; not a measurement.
{"formula": "KSr(CO3)F", "space_group": "P-6m2", "property": "large polarons", "method": {"name": "r²SCAN, by Fröhlich's model and Feynman's solution of it, from the band masses, the Born charges and the vibrations at Γ", "program": "dft", "known_error": "In our tests on six simple semiconductors and halides, the electrons' coupling lay within 20% of the value that follows from measurements in five (listed by Devreese, arXiv:cond-mat/0004497) and was half of it in CuCl (whose measured phonon we took from memory), and holes, edges of d or f bands and compounds of Pb, Bi or Po weren't tested."}, "notes": ["Masses are in electron masses, at the polar phonons' energy from each band edge, and α is the Fröhlich coupling. The model leaves out short-range forces, which can trap a carrier whatever its α.", "The remaining notes are on the crystal's structure and ground state.", "The gap in r²SCAN is typically 20 to 30% too narrow, by our tests."], "values": {"electron_frohlich_coupling": 6.05, "electron_polaron_binding_meV": null, "electron_polaron_mass_m_e": null, "hole_frohlich_coupling": 12.8, "hole_polaron_binding_meV": null, "hole_polaron_mass_m_e": null, "mean_longitudinal_polar_phonon_meV": 33}, "structure": {"cell": {"a": 5.247, "c": 4.71}, "sites": [["K", "1a", 0, 0, 0], ["Sr", "1d", "1/3", "2/3", 0.5], ["C", "1f", "2/3", "1/3", 0.5], ["O", "3k", 0.8086, 0.1914, 0.5], ["F", "1c", "1/3", "2/3", 0]], "relaxed_in": "r²SCAN", "starting_structure": "a measured one from the Crystallography Open Database"}, "ground_state": {"method": "r²SCAN", "program": "dft", "energy_above_hull_meV_per_atom": 8, "magnetic_order": "none"}, "notes_on_the_results": {"notes": ["ε∞ is 2.25 and ε₀ is 11.2, and 1/ε∞ − 1/ε₀, as a mean over directions, is 0.353. The longitudinal polar modes that screen most lie between 13 and 88 meV. One mean stands for them only roughly.", "Electrons, at Γ: the conductivity mass is 0.61, and α uses ⟨√m⟩² = 0.61. Summed over the polar modes, α is 6.05, and with a mean phonon of 33 meV the length √(ħ/2mω) is 13.8 Å. The polaron is bound by 221 meV, and its mass is 4.4. The polaron's binding and mass count as no value, since so strongly coupled a carrier may well trap itself and hop, which a large polaron's model doesn't describe.", "Holes, at A: the conductivity mass is 2.1, and α uses ⟨√m⟩² = 2.8. Summed over the polar modes, α is 12.79, and with a mean phonon of 32 meV the length √(ħ/2mω) is 6.5 Å. The polaron is bound by 654 meV, and its mass is 4300. With the band's anisotropy, the coupling is taken to add to the polaron's mass as α = 18.47 would in a round band. By direction and band, the masses run from about 1.3 to 32 or more, so one mass stands for them only roughly. The polaron's binding and mass count as no value, since so strongly coupled a carrier may well trap itself and hop, which a large polaron's model doesn't describe."]}, "run_times": {"this_property": ["r²SCAN DFPT Γ-point phonons, permittivity and Born charges with their ground state (7 atoms, 5×5×5 k-mesh, further k-points of its own for the field's response): 36 s on 4 vCPUs (Intel Xeon).", "r²SCAN single point with band energies, 2 runs (7 atoms, 5×5×5 k-mesh, bands at 42 k-points): 9 to 11 s each on 4 vCPUs (Intel Xeon).", "Together these used 3.7 vCPU-minutes."]}}